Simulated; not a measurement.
{"material": "amorphous SiO₂/largely crystalline HfO₂ with an oxide layer of 50% Nb and 50% Tb", "family": "dipole layers between amorphous silica and largely crystalline hafnia", "design": {"dopant": "Nb", "codopant": "Tb", "share": 50}, "added_cations_1e14_per_cm2": {"Nb": 3.63, "Tb": 3.63}, "method": "Learned potentials made this structure. NEP89 quenched the two films, and PET-MAD relaxed them, and then, with every mass set to 25 u, melted the middle of the stack at 5000 K, held it at 3200 K for 4.5 ps, cooled it to 1400 K in 9 ps and then to 100 K, and relaxed it. r²SCAN in our DFT code at 500 eV (PAW, Γ point, dipole correction) then relaxed it for up to 12 steps, towards 0.12 eV/Å. Atoms tagged 0 stayed where the potentials put them, and those tagged 2 moved as one body. The undoped stacks' and crystalline oxides' values were calculated beforehand in our DFT code, with the same PAW files. A threshold shift is the vacuum step of a blank, which is the same stack with a layer of HfO₂, less this stack's. The learned potential is poor for open 4f shells, so it melted Y in place of Tb, and only the DFT relaxation tells the two apart. There Tb is trivalent, with its 4f electrons held in the core, so their levels are left out of the gap.", "check_against_measurements": "This method missed its check: for six elements, differences between mean shifts were 0.32 V off, where 0.25 was allowed and predicting no change gives 0.44. That supports a large change's direction, and not its size. The other quantities are unchecked. No measured shift was compared for Nb. No measured shift was compared for Tb.", "limits": "There is no silicon channel, gate metal or fixed charge, and the layer was put at the interface by hand. The potentials have no explicit long-range electrostatics. PET-MAD's energies favour large dipoles more than r²SCAN's do, so it probably exaggerates differences between layers. The slab's free faces can set its gap. The melt's height is fixed by an assumed volume for each oxide, which the added thickness mostly repeats.", "note": "This is one small glass. Its step scatters from glass to glass by 0.6 to 1.2 V, depending on the layer, so only the mean of many is a prediction. A state's shares are as our DFT code divides it among the atoms, and another division would give other shares.", "caution": "Some of these results are doubtful; see the notes after them.", "zero_of_the_shifts": "The blank only adds HfO₂ to HfO₂, which should shift nothing, yet its vacuum step lies 0.26 ± 0.05 V from that of the stack with no layer, for an unknown cause. So the zero of these shifts is unsure by about that much, and those from the blank were mostly more negative than the measured ones. This layer's mean shift is negative from the blank and positive from the stack with no layer, so the calculation doesn't show which way it moves a threshold.", "threshold_shift_of_all_cells_V": {"mean": -0.138, "standard_error": 0.072, "cells": 128, "mean_from_the_stack_with_no_layer": 0.127}, "r2SCAN": {"vacuum_step_hafnia_less_silica_eV": -2.84, "slab_gap_eV": 3.073, "highest_filled_state_shares": {"O": 0.95, "Si": 0.04, "Hf": 0.0, "Nb": 0.0, "Tb": 0.0}, "lowest_empty_state_shares": {"O": 0.42, "Si": 0.0, "Hf": 0.58, "Nb": 0.0, "Tb": 0.0}, "threshold_shift_V": 1.165, "largest_force_left_eV_per_angstrom": 0.34, "dopants": {"Nb": {"effective_coordination_number": 4.82, "oxygen_bond_angstrom": 1.934, "share_of_its_oxygens_on_Si": 0.1, "share_of_its_oxygens_on_Hf": 0.8}, "Tb": {"effective_coordination_number": 5.12, "oxygen_bond_angstrom": 2.278, "share_of_its_oxygens_on_Si": 0.43, "share_of_its_oxygens_on_Hf": 0.48}}, "Si_O_Si_bridges": 45, "oxygens_on_one_Si": 7, "O_O_bonds": 0}, "structure_from_the_learned_potentials": {"cell_angstrom": [10.5, 10.5, 30.0], "elements": "O O O Si O O O Si Si Si O O O O Si O O O O O O O O O O Si Si O O O Si Si O Si O O Si O O O Si Si Si O Si O O Si O O O O O O O O Si O Si O O Si Si O Si O Si Si O Si O O O Hf O O Hf O O Hf O O O Hf O O Hf Hf Hf O O Hf Hf O O O Hf Hf O O O O O O O Hf O Hf Hf Hf O O O O O O O Hf O O Hf O O Hf O Hf O O O Hf Hf O Hf O O O O O O O O Hf Hf O Nb O O Tb O O O O O O Tb Nb O O O Tb O Nb O O O O Nb Tb", "tags": "100111011010110110000010100110101110001000001010011100100010110000110111221221111112122221112211212222122111121212221111221121111111212112222121111111111111111111111111", "positions_angstrom": [[0.632, 4.512, 11.917], [8.244, 7.063, 5.377], [1.873, 1.411, 7.196], [1.587, 3.252, 11.627], [2.413, 6.305, 10.369], [1.773, 2.478, 13.085], [1.326, 9.439, 7.465], [7.529, 6.412, 11.179], [9.816, 2.526, 9.859], [7.905, 9.722, 8.672], [7.196, 2.818, 12.13], [9.821, 8.393, 6.655], [9.03, 6.223, 11.687], [2.819, 0.34, 12.295], [4.308, 3.884, 6.585], [3.013, 8.28, 12.048], [5.384, 3.603, 10.519], [9.495, 9.501, 9.002], [7.973, 9.884, 5.461], [5.726, 4.216, 5.862], [7.394, 2.097, 5.729], [3.8, 10.243, 7.69], [8.943, 1.663, 13.54], [7.485, 3.846, 7.778], [7.496, 5.969, 9.6], [7.238, 3.66, 6.165], [0.405, 1.994, 6.945], [0.712, 2.33, 10.637], [6.506, 5.453, 12.04], [1.698, 5.361, 7.932], [6.52, 9.469, 11.382], [2.68, 9.256, 8.313], [2.888, 3.647, 10.722], [3.344, 9.663, 11.339], [8.825, 1.54, 10.697], [7.784, 0.582, 7.791], [1.443, 4.853, 6.401], [3.001, 4.612, 5.891], [5.168, 3.754, 13.345], [8.394, 4.509, 5.387], [8.338, 4.94, 8.636], [3.43, 1.327, 7.586], [1.965, 6.646, 8.871], [0.536, 7.417, 8.928], [10.313, 5.771, 12.58], [4.382, 4.26, 8.189], [9.221, 4.044, 9.693], [0.031, 8.687, 8.058], [7.431, 8.528, 7.634], [2.593, 9.693, 9.887], [4.948, 9.767, 11.303], [5.377, 8.685, 14.022], [0.649, 3.451, 6.308], [0.347, 5.81, 5.598], [7.326, 0.036, 12.324], [4.195, 2.248, 6.498], [9.213, 5.822, 5.913], [9.158, 5.789, 7.54], [6.013, 3.878, 11.982], [9.852, 1.128, 6.065], [6.965, 7.904, 11.527], [1.949, 0.878, 13.55], [8.248, 0.815, 6.237], [3.086, 7.684, 8.252], [8.273, 8.459, 6.218], [10.147, 2.132, 8.341], [2.394, 6.798, 11.942], [4.067, 3.404, 9.61], [3.798, 1.894, 9.058], [8.1, 1.482, 12.169], [0.87, 6.984, 12.463], [6.953, 9.863, 9.888], [9.128, 1.07, 22.348], [5.205, 9.907, 23.048], [6.309, 4.942, 19.072], [3.931, 2.764, 24.246], [5.404, 6.228, 22.736], [5.737, 9.724, 20.911], [9.484, 7.865, 21.961], [2.282, 4.174, 20.424], [3.568, 2.431, 20.232], [0.803, 4.146, 19.017], [8.546, 3.719, 18.858], [2.824, 7.79, 23.992], [9.024, 1.872, 16.426], [1.036, 4.44, 22.553], [5.298, 2.694, 22.706], [7.758, 1.028, 23.884], [0.367, 6.437, 22.536], [6.126, 3.254, 17.208], [3.702, 7.664, 15.711], [7.127, 0.692, 20.314], [2.584, 4.443, 23.855], [3.385, 9.745, 24.441], [8.874, 3.828, 22.061], [7.148, 6.788, 21.586], [10.466, 2.638, 22.812], [2.282, 0.931, 20.556], [6.004, 8.176, 23.537], [6.853, 6.015, 24.233], [3.79, 4.348, 22.21], [6.319, 4.413, 22.329], [8.25, 8.696, 15.584], [8.718, 9.549, 23.846], [1.13, 8.385, 23.083], [10.344, 5.83, 18.418], [0.3, 10.162, 17.029], [4.917, 9.39, 18.961], [7.693, 4.526, 20.455], [7.979, 7.649, 23.407], [3.648, 2.382, 17.461], [9.127, 2.697, 24.365], [5.378, 1.429, 15.191], [1.453, 2.773, 24.418], [1.555, 6.199, 24.297], [1.108, 0.782, 22.877], [10.438, 8.008, 19.216], [8.308, 7.769, 19.995], [1.341, 1.254, 18.697], [1.731, 6.316, 20.878], [10.216, 9.878, 22.284], [3.858, 7.818, 22.334], [5.769, 9.25, 16.923], [5.084, 3.081, 18.91], [6.142, 0.084, 24.623], [7.509, 4.763, 17.213], [0.706, 9.969, 20.506], [6.465, 2.709, 20.542], [8.534, 9.676, 20.731], [2.084, 7.881, 19.66], [10.1, 2.61, 17.94], [6.543, 8.081, 19.034], [7.89, 4.341, 23.731], [3.404, 10.131, 17.399], [6.421, 0.966, 22.319], [1.117, 2.512, 21.07], [0.594, 0.131, 13.891], [6.652, 2.78, 24.214], [9.283, 6.074, 23.743], [3.808, 0.968, 22.37], [4.009, 6.056, 24.255], [4.405, 9.546, 15.418], [2.684, 1.164, 24.016], [1.642, 6.638, 18.023], [10.1, 10.027, 18.723], [3.316, 5.894, 12.869], [3.885, 7.581, 18.897], [9.624, 3.412, 14.833], [9.308, 5.879, 20.278], [6.406, 6.421, 16.432], [2.845, 0.626, 14.968], [9.136, 1.153, 19.167], [3.144, 9.672, 20.058], [7.39, 3.999, 15.227], [4.866, 6.528, 14.128], [7.277, 8.06, 16.972], [8.438, 6.622, 17.978], [9.864, 5.338, 14.035], [5.772, 0.847, 18.885], [3.706, 6.099, 17.284], [4.378, 4.672, 15.677], [5.582, 3.216, 15.212], [3.667, 4.626, 19.06], [1.014, 2.457, 16.336], [8.508, 9.246, 18.158], [9.663, 4.567, 16.878], [2.398, 1.223, 16.93], [9.405, 0.072, 15.179]]}, "structure_after_r2SCAN": {"cell_angstrom": [10.5, 10.5, 30.0], "elements": "O O O Si O O O Si Si Si O O O O Si O O O O O O O O O O Si Si O O O Si Si O Si O O Si O O O Si Si Si O Si O O Si O O O O O O O O Si O Si O O Si Si O Si O Si Si O Si O O O Hf O O Hf O O Hf O O O Hf O O Hf Hf Hf O O Hf Hf O O O Hf Hf O O O O O O O Hf O Hf Hf Hf O O O O O O O Hf O O Hf O O Hf O Hf O O O Hf Hf O Hf O O O O O O O O Hf Hf O Nb O O Tb O O O O O O Tb Nb O O O Tb O Nb O O O O Nb Tb", "tags": "100111011010110110000010100110101110001000001010011100100010110000110111221221111112122221112211212222122111121212221111221121111111212112222121111111111111111111111111", "positions_angstrom": [[0.604, 4.613, 11.983], [8.244, 7.063, 5.377], [1.873, 1.411, 7.196], [1.6, 3.417, 11.519], [2.429, 6.392, 10.385], [1.806, 2.651, 12.984], [1.326, 9.439, 7.465], [7.591, 6.422, 11.103], [9.821, 2.567, 9.812], [7.905, 9.722, 8.672], [7.249, 2.729, 11.991], [9.821, 8.393, 6.655], [9.148, 6.503, 11.498], [2.971, 0.635, 11.967], [4.308, 3.884, 6.585], [3.103, 8.498, 12.035], [5.426, 3.609, 10.425], [9.495, 9.501, 9.002], [7.973, 9.884, 5.461], [5.726, 4.216, 5.862], [7.394, 2.097, 5.729], [3.8, 10.243, 7.69], [9.242, 1.767, 13.205], [7.485, 3.846, 7.778], [7.477, 5.987, 9.551], [7.238, 3.66, 6.165], [0.405, 1.994, 6.945], [0.7, 2.45, 10.628], [6.734, 5.319, 11.989], [1.698, 5.361, 7.932], [6.458, 9.442, 11.568], [2.68, 9.256, 8.313], [2.895, 3.776, 10.631], [3.419, 9.811, 11.168], [8.848, 1.493, 10.501], [7.784, 0.582, 7.791], [1.443, 4.853, 6.401], [3.001, 4.612, 5.891], [5.172, 3.614, 13.149], [8.394, 4.509, 5.387], [8.338, 4.94, 8.636], [3.43, 1.327, 7.586], [1.965, 6.646, 8.871], [0.536, 7.417, 8.928], [10.344, 6.014, 12.486], [4.382, 4.26, 8.189], [9.222, 4.086, 9.717], [0.031, 8.687, 8.058], [7.431, 8.528, 7.634], [2.497, 9.724, 9.845], [4.994, 9.91, 10.97], [5.714, 9.147, 13.263], [0.649, 3.451, 6.308], [0.347, 5.81, 5.598], [7.509, 0.044, 12.286], [4.195, 2.248, 6.498], [9.213, 5.822, 5.913], [9.158, 5.789, 7.54], [6.095, 3.799, 11.861], [9.852, 1.128, 6.065], [6.782, 7.748, 11.642], [2.129, 1.038, 13.264], [8.248, 0.815, 6.237], [3.086, 7.684, 8.252], [8.273, 8.459, 6.218], [10.147, 2.132, 8.341], [2.557, 6.978, 11.914], [4.089, 3.409, 9.566], [3.798, 1.894, 9.058], [8.221, 1.46, 11.994], [1.046, 7.087, 12.511], [7.134, 9.588, 10.03], [9.378, 1.298, 21.774], [5.455, 10.135, 22.475], [6.623, 5.163, 18.461], [4.181, 2.992, 23.672], [5.654, 6.456, 22.162], [6.058, 9.902, 20.388], [9.735, 8.109, 21.412], [2.607, 4.402, 19.873], [3.907, 2.65, 19.686], [1.146, 4.394, 18.486], [8.916, 3.966, 18.359], [3.074, 8.018, 23.418], [9.419, 2.123, 15.947], [1.286, 4.668, 21.979], [5.548, 2.922, 22.132], [8.008, 1.256, 23.31], [0.617, 6.664, 21.962], [6.667, 3.24, 16.83], [4.283, 7.949, 15.147], [7.44, 0.928, 19.76], [2.834, 4.671, 23.281], [3.635, 9.973, 23.867], [9.121, 4.043, 21.501], [7.416, 7.006, 21.019], [10.716, 2.866, 22.239], [2.607, 1.156, 20.057], [6.254, 8.404, 22.964], [7.103, 6.243, 23.659], [4.04, 4.575, 21.636], [6.569, 4.641, 21.755], [8.522, 8.766, 14.97], [8.968, 9.776, 23.272], [1.38, 8.613, 22.509], [10.658, 6.052, 17.908], [0.711, 10.416, 16.58], [5.264, 9.572, 18.42], [7.979, 4.754, 19.875], [8.229, 7.877, 22.833], [4.104, 2.566, 16.843], [9.377, 2.925, 23.792], [5.796, 1.325, 14.834], [1.703, 3.001, 23.844], [1.805, 6.427, 23.723], [1.358, 1.009, 22.304], [10.735, 8.233, 18.722], [8.63, 7.97, 19.449], [1.725, 1.539, 18.21], [2.032, 6.54, 20.326], [10.466, 10.106, 21.71], [4.108, 8.045, 21.76], [6.161, 9.435, 16.385], [5.391, 3.36, 18.356], [6.392, 0.312, 24.05], [7.859, 4.892, 16.61], [1.004, 10.219, 19.975], [6.774, 2.944, 19.969], [8.857, 9.901, 20.116], [2.405, 8.109, 19.113], [10.459, 2.852, 17.46], [6.893, 8.276, 18.476], [8.14, 4.569, 23.157], [3.797, 10.343, 16.864], [6.671, 1.194, 21.745], [1.437, 2.742, 20.539], [0.862, 0.174, 13.606], [6.902, 3.008, 23.64], [9.533, 6.301, 23.169], [4.058, 1.196, 21.796], [4.259, 6.284, 23.681], [4.854, 9.938, 14.883], [2.934, 1.392, 23.443], [1.926, 6.912, 17.457], [10.39, 10.252, 18.216], [3.623, 6.099, 12.71], [4.205, 7.776, 18.378], [10.17, 3.524, 14.306], [9.648, 6.1, 19.801], [6.825, 6.575, 15.782], [3.149, 0.831, 14.563], [9.472, 1.402, 18.67], [3.451, 9.907, 19.477], [7.547, 4.033, 14.719], [5.408, 6.871, 13.571], [7.613, 8.19, 16.416], [8.764, 6.812, 17.476], [9.776, 5.598, 13.894], [6.12, 0.99, 18.353], [3.968, 6.372, 16.676], [4.82, 4.751, 15.466], [5.837, 3.218, 14.944], [3.97, 4.871, 18.517], [1.42, 2.709, 15.858], [8.862, 9.485, 17.51], [10.019, 4.743, 16.381], [2.734, 1.427, 16.486], [9.618, 0.201, 14.795]]}, "notes_on_the_results": {"known_limit": "Where our DFT code holds a lanthanide's 4f shell in the core, it uses pslibrary's PAW files with an added f projector. That projector was set by agreement with VASP, so a repeat in VASP isn't wholly independent. "}, "run_times": ["melt and quench of 2 cells with the learned potential PET-MAD, 64 runs (168 atoms): 2,110 to 5,756 s each on 4 vCPUs (AMD EPYC, Intel Xeon).", "r²SCAN relaxation in our DFT code, 128 runs (168 atoms): 141 to 1,227 s each on 16 vCPUs (AMD EPYC, Intel Xeon).", "HSE06 single point in our DFT code, 4 runs (168 atoms): 643 to 1,823 s each on 16 vCPUs (AMD EPYC, Intel Xeon)."]}